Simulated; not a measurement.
{"formula": "Y5Rh2Te2", "space_group": "Cmce", "property": "Bader charges", "method": {"name": "r²SCAN+rVV10, with Bader's analysis of the density", "program": "our DFT code", "known_error": "In our tests on over 100 crystals, our DFT code's and VASP's mean charges of an element differed by 0.01 e in the median, and by about 0.3 e at most, in perchlorates, where our DFT code's match a calculation with all the electrons."}, "notes": ["Sites are numbered by element in the order of the structure's list, and are given only where an element's atoms differ by 0.05 e or more.", "A Bader charge is not an oxidation state: in a salt it's usually smaller, and in an alloy it also counts how the atoms share the space.", "Our own script averages the atoms' charges, and gives any maximum of the density on a bond between two like atoms of a non-metal or metalloid to those atoms.", "Electrons between the atoms, as in an electride, count as an atom's unless the density has a maximum there.", "The values leave out spin–orbit coupling."], "caution": "The crystal's structure or ground state is in some doubt; see the notes after the results.", "structure": {"cell": {"a": 15.581, "b": 7.74, "c": 7.7}, "sites": [["Y", "4a", 0, 0, 0], ["Y", "16g", 0.1184, 0.1604, 0.3412], ["Rh", "8f", 0, 0.1391, 0.6379], ["Te", "8d", 0.2091, 0, 0]], "relaxed_in": "r²SCAN+rVV10", "starting_structure": "a calculated one from the Alexandria database"}, "values": {"mean_charges_e": {"Y": 1.57, "Rh": -2.43, "Te": -1.5}, "charges_of_unlike_sites_e": {"Y1": 1.45, "Y2": 1.61}, "mean_basin_volumes_Å3": {"Y": 17.0, "Rh": 32.2, "Te": 41.4}}, "ground_state": {"method": "r²SCAN+rVV10", "program": "our DFT code", "energy_above_hull_meV_per_atom": 16, "magnetic_order": "ferromagnetic", "kind_of_order_is_decided_in_this_method": false}, "notes_on_the_results": {"notes": ["The remaining notes are on the crystal's structure and ground state.", "The magnetic order is undecided, since a rougher run with opposed spins, which are slight within the atomic spheres, ended near or below parallel spins and wasn't followed up. DFT often gives a metal weak moments that the real one lacks, so this one's may not be real."]}, "run_times": {"this_property": ["Our DFT code, r²SCAN+rVV10 single point with Bader charges (18 atoms, 200 k-points, spin-polarised): 93 s on 16 vCPUs (AMD EPYC)."]}}